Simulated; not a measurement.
{"material": "amorphous Ge₂₂As₁₄Se₅₃Te₁₁", "nominal_atomic_percent": {"As": 14.0, "Ge": 22.0, "Se": 53.0, "Te": 11.0}, "how_its_cells_were_made": "A learned potential (a NEP) cooled 6 melts of about 100 atoms (starting temperature 1200 K) at 0.7 K/ps, under 0.3 GPa, and another, PET-MAD, annealed them. VASP, in r²SCAN+rVV10 without spin, then relaxed each glass's atoms and volume at 0 K. The melts were cooled under a load, which was chosen to bring six trial glasses near their measured densities. So fast a quench leaves more disorder than a real glass has, and the composition may really crystallise or unmix.", "cell": "Number 3 of 6. One cell's values scatter about the glass's.", "atoms_in_the_cell": {"As": 14, "Ge": 22, "Se": 53, "Te": 11}, "structure": {"method": "A learned potential's quench, last relaxed in r²SCAN+rVV10 by our DFT code.", "cubic_cell_side_angstrom": 14.543, "positions_angstrom": {"As": [[8.89, 10.07, 2.22], [5.19, 6.53, 2.87], [12.84, 11.44, 13.18], [13.23, 11.58, 2.46], [10.53, 5.25, 14.29], [12.47, 5.11, 6.41], [7.46, 3.97, 1.02], [3.52, 6.23, 5.82], [9.81, 6.47, 8.69], [1.2, 14.54, 1.67], [5.16, 4.23, 1.97], [9.78, 10.44, 8.46], [10.31, 12.22, 10.13], [13.74, 13.59, 6.48]], "Ge": [[7.34, 13.1, 9.12], [12.01, 2.48, 12.0], [13.97, 5.96, 13.7], [6.92, 8.11, 0.31], [4.5, 12.57, 6.43], [12.72, 1.68, 4.98], [3.57, 8.39, 11.41], [4.62, 13.63, 0.53], [5.86, 1.38, 7.63], [1.17, 6.23, 6.6], [9.86, 11.59, 0.55], [2.17, 9.68, 5.82], [9.49, 6.78, 6.2], [1.39, 11.03, 11.9], [13.76, 1.09, 9.86], [7.34, 2.98, 4.64], [3.04, 13.65, 11.95], [10.33, 10.21, 4.98], [8.74, 3.79, 11.44], [1.41, 6.46, 10.34], [3.07, 11.85, 3.26], [7.15, 4.57, 8.19]], "Se": [[12.84, 13.74, 8.73], [4.1, 0.39, 6.39], [11.81, 14.05, 5.09], [11.22, 6.3, 4.7], [2.82, 1.42, 11.38], [4.16, 8.47, 6.32], [6.51, 3.93, 12.24], [8.08, 11.89, 11.03], [8.46, 8.77, 5.52], [8.67, 6.97, 1.33], [5.18, 11.74, 4.34], [9.75, 1.9, 12.46], [2.27, 9.25, 13.21], [10.75, 8.48, 9.52], [6.1, 11.53, 7.83], [6.67, 10.28, 1.31], [14.47, 4.8, 5.09], [1.18, 12.98, 13.25], [13.75, 10.44, 11.18], [3.49, 11.62, 0.98], [3.18, 0.99, 0.65], [12.66, 3.76, 13.92], [8.82, 3.04, 2.81], [5.01, 3.56, 8.14], [7.4, 6.76, 9.03], [0.19, 1.26, 6.18], [7.88, 1.33, 6.28], [8.93, 11.84, 3.95], [2.11, 8.61, 9.52], [5.13, 2.81, 3.91], [5.22, 13.24, 12.82], [0.95, 4.94, 8.56], [2.87, 6.27, 3.51], [8.86, 3.21, 9.08], [9.47, 13.69, 8.32], [11.59, 10.81, 6.9], [7.48, 5.2, 5.84], [13.33, 0.53, 12.14], [6.11, 0.46, 9.78], [1.28, 5.81, 0.34], [12.56, 3.18, 9.82], [12.03, 7.08, 0.07], [13.83, 6.58, 11.41], [12.86, 2.5, 2.75], [11.27, 3.02, 6.29], [4.76, 7.11, 0.59], [2.83, 11.98, 10.25], [1.79, 9.88, 3.5], [2.27, 11.81, 6.89], [5.62, 9.59, 11.29], [10.08, 5.71, 11.93], [11.67, 12.98, 1.28], [1.94, 13.84, 3.87]], "Te": [[0.01, 8.54, 6.69], [1.72, 1.21, 9.13], [6.85, 14.26, 1.78], [6.55, 2.0, 13.99], [7.28, 7.95, 12.28], [14.16, 10.03, 0.5], [10.54, 10.21, 12.94], [0.79, 2.51, 2.28], [8.4, 13.54, 14.19], [3.63, 5.82, 11.54], [12.0, 9.36, 3.16]]}}, "density": {"method": "The volume that VASP's r²SCAN+rVV10 gave after the learned potential's quench.", "known_error": "It was about 4% under the measured density in 32 chalcogenide glasses and films.", "g_per_cm3": 4.45}, "thermal_conductivity": {"method": "Calculated by the harmonic theory of Allen and Feldman, in r²SCAN+rVV10 without spin, by our plane-wave PAW DFT code. That relaxed the cell's atoms again at its volume, to 0.003 eV/Å, and found its force constants by perturbation theory, at 300 eV and Γ. They were interpolated to 4×4×4 wavevectors, with the long-ranged forces of the Born charges. A mode's diffusivity sums its couplings to the others by the heat flux, and we gave that sum's delta function a Gaussian's standard deviation of 0.38 meV, which is four spacings of the lower half of the modes. The modes have Bose–Einstein statistics, and the structure is frozen at every temperature. Anharmonicity, the long free paths of sound waves, any electrons' heat and a film's interfaces are left out.", "known_error": "It usually reads low, and it failed its check on changes. For about 35 chalcogenide glasses and films at room temperature, it gave a median of about 0.75 of the measured value, and 0.6 to 1.15 for eight in ten. Most bulk selenides read about 0.7, as did Ge₂Sb₂Te₅, the best-measured film, while one laboratory's films and two Te-rich glasses mostly read high. It followed the changes among bulk Ge–Ga–Se glasses, but among like tellurides it did worse than assuming none. Other temperatures are unchecked, and many such glasses soften or crystallise below 600 K.", "at_300_k_w_per_m_k": 0.144, "along_x_y_and_z_at_300_k_w_per_m_k": [0.143, 0.143, 0.148], "by_temperature_w_per_m_k": {"100 K": 0.13, "150 K": 0.138, "200 K": 0.142, "250 K": 0.143, "300 K": 0.144, "400 K": 0.145, "500 K": 0.146, "600 K": 0.146}}, "dielectric_response": {"method": "Perturbation theory in r²SCAN+rVV10 by our DFT code, on one shifted k-point, with the ions' part from the harmonic modes at Γ. One soft mode can dominate that part in a cell.", "known_error": "These weren't checked against measurements, and defect levels in a quenched cell's gap can inflate them. In 99 chalcogenide cells the electronic constant was a median 6% above that of a method in VASP, and the static one 9%.", "electronic_dielectric_constant": 7.68, "static_dielectric_constant": 11.6, "mean_born_charges_e": {"As": 1.41, "Ge": 2.44, "Se": -1.31, "Te": -0.36}}, "run_times": ["r²SCAN+rVV10 relaxation, perturbation theory with a field and Allen–Feldman sums in our DFT code (100 atoms): 1,144 s on 16 vCPUs (AMD EPYC)."]}